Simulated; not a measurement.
{"what": "The passage of one Na atom through monolayer InSe with no defect.", "series": ["Metals through monolayer InSe with no defect (the metal changes)", "Na through openings in monolayer InSe (the opening changes)", "Na through sheets with no defect (the sheet changes)"], "method": "Plane-wave PAW DFT in our DFT code, with a smooth cutoff about 450 eV, Gaussian smearing of 0.01 eV, a dipole correction and a search for lower electronic states at each minimum and top. Structures, and every value that names no other method, are from r²SCAN+rVV10 on Γ alone, at its own lattice constant. The values of HSE06+rVV10, rev-vdW-DF2, RPBE are single points at those structures, and not their own minima or saddles. HSE06's rVV10 has our DFT code's own fitted damping. RPBE has no dispersion. Each value under energies includes the change that r²SCAN+rVV10 gave on a Γ-centred 3×3 k-mesh. The periodic cell is neutral, with one guest, and the sheet free-standing, with no substrate, metal film or field. Energies are static, with no zero-point or thermal terms, and with collinear spin and no spin–orbit coupling.", "search": "The learned potential PET-MAD-S 1.6 proposed the structures: it dropped the atom on up to ten spots of each face (or of one, where they're alike) and put it at 16 random places in the sheet, all within 2.9 Å of the cell's middle, and relaxed 4 ways through, of which 1 had its minima relaxed in DFT. The minima and tops given here were then relaxed in r²SCAN+rVV10, with every atom free and the cell fixed, the tops by a climbing elastic band. The atom was also dropped on any of the usual sites that those lacked in r²SCAN+rVV10 itself. The path is the lowest over all those hops, which may be joined through copies by symmetry. Hops that looked far lower than the highest weren't climbed. No path was tried on which the atom stays behind in place of one of the sheet's, so a lower route may exist. The landings and the path were chosen on the coarser k-mesh. In choosing the deepest minimum, one more within 0.15 eV of the lowest was also compared on the finer one.", "lab_check": "The barriers are unchecked, as we found no measured one for a metal's passage through a known opening. Against related measurements, mostly on supported sheets or bulk crystals, r²SCAN+rVV10 missed two of our marks. Taking a top under the free atom's energy plus 0.3 eV as passable, it gave 4 of 5 reported outcomes (3 of them inferred with DFT's help), but not the only one that was blocked, Au at bilayer silica. For K on graphene it gave a binding 46% (0.46 eV) stronger, and a height just over 7% lower, than those on graphite, against marks of 25% and 7%. It met our marks on 6 bond lengths in graphene's holes (1.2% off on average; 4 are EXAFS fits of N-doped carbon powders) and on adatoms' sites and magnetism (5 of 6 right, but not Co's site).", "known_errors": "The search can miss a lower path or minimum. A second one, with other random starts and twice the effort, moved 5 of 58 random cases' barriers by over 0.1 eV: one down by 0.4 eV (53%), and four up by 8 to 14%. Another learned potential led DFT to a barrier over 0.1 eV lower in 2 of 27 (by 4 to 5%), and to such a deeper minimum in 1 of 28 (by 7% of its binding). Cells about twice as large moved 10 barriers by 0.05 eV on average (1.5% of their mean, but 45% of the smallest), and their binding energies by up to 7%, though the cases that depend most on the k-mesh weren't among them. In 4 cases VASP, on the same structures, differed by up to 0.02 eV in the barrier (at most 8%) and up to 0.13 eV in the binding energy (29% of that one).", "definitions": "A minimum counts if the guest has pulled none of the sheet's atoms from its place, or else only where no other was found. A landing is the lowest such one that an atom dropped from that side relaxed into, which can lie within the sheet, or at which the proposed paths stopped at over 3.2 Å from the middle on that side, if the way from there has the same top. A barrier is the path's top over that landing, so it leaves out the energy to get away again afterwards. The binding energy is the free atom's and the empty sheet's, less that of the deepest minimum that counts, which needn't lie on the path. A height is over the sheet's middle plane, as that lies about the atom. The solid metal is bcc Na. An atom is out of its place if it has lost over half of its bonds or, except at a landing, if the guest has taken its site. Such exchanges weren't searched for, and can lie much deeper.", "doubts": ["Some of these results are doubtful; see the notes after them."], "empty_sheet": {"cell": "In32Se32", "unstrained_lattice_constant_A": 4.007, "faces_are_alike": true, "widest_straight_channel_radius_to_the_nuclei_A": 2.31, "cell_moment_muB": {"r²SCAN+rVV10": 0.0, "HSE06+rVV10": 0.0, "rev-vdW-DF2": 0.0, "RPBE": 0.0}, "highest_filled_and_lowest_empty_level_from_the_upper_vacuum_eV": {"r²SCAN+rVV10": [-6.32, -4.19], "HSE06+rVV10": [-6.59, -4.11]}}, "free_atom_moment_muB": {"r²SCAN+rVV10": 1.0, "HSE06+rVV10": 1.0, "rev-vdW-DF2": 1.0, "RPBE": 1.0}, "energies": {"barrier_from_above_eV": {"r²SCAN+rVV10": 2.36, "HSE06+rVV10": 2.39, "rev-vdW-DF2": 2.28, "RPBE": 2.43}, "binding_energy_eV": {"r²SCAN+rVV10": 1.28, "HSE06+rVV10": 1.19, "rev-vdW-DF2": 1.35, "RPBE": 0.99}, "top_over_the_free_atom_eV": {"r²SCAN+rVV10": 1.07, "HSE06+rVV10": 1.2, "rev-vdW-DF2": 0.94, "RPBE": 1.44}, "deepest_minimum_over_the_solid_metal_eV": {"r²SCAN+rVV10": -0.15}, "top_over_the_solid_metal_eV": {"r²SCAN+rVV10": 2.21}}, "agreement": {"barrier_from_above": "The 4 functionals span 0.15 eV (6% of r²SCAN+rVV10's value), and agree on the sign.", "binding_energy": "The 4 functionals span 0.36 eV (28% of r²SCAN+rVV10's value), and agree on the sign.", "top_over_the_free_atom": "The 4 functionals span 0.50 eV (47% of r²SCAN+rVV10's value), and agree on the sign."}, "rates": {"about": "log₁₀ of the passages a second of an atom at the upper landing, by Arrhenius's law with an assumed, and not calculated, attempt frequency of 10¹³ per second. It leaves out getting away on the far side, and the atom's leaving by easier ways.", "at_100_C": {"r²SCAN+rVV10": -18.9, "HSE06+rVV10": -19.3, "rev-vdW-DF2": -17.8, "RPBE": -19.8, "spread_in_decades": 2.0}, "at_400_C": {"r²SCAN+rVV10": -4.7, "HSE06+rVV10": -4.9, "rev-vdW-DF2": -4.1, "RPBE": -5.2, "spread_in_decades": 1.1}}, "landing_from_above": {"height_A": 4.45, "nearest_neighbours_A": {"Se": [2.9, 2.9, 2.9]}, "guest_hirshfeld_moment_muB": 0.02, "guest_bader_charge_e": 0.88, "largest_move_of_a_sheet_atom_A": 0.11, "cell_moment_muB": {"r²SCAN+rVV10": 1.0, "HSE06+rVV10": 1.0, "rev-vdW-DF2": 0.91, "RPBE": 0.98}, "about_the_moments": "On the finer k-mesh r²SCAN+rVV10 gives the cell 0.55 μB, so these moments, and the splitting of any levels, come partly from the coarser one.", "highest_filled_and_lowest_empty_level_from_the_upper_vacuum_eV": {"r²SCAN+rVV10": [-3.63, -3.57], "HSE06+rVV10": [-3.68, -3.54]}}, "top_of_the_path": {"height_A": 1.93, "nearest_neighbours_A": {"Se": [2.56, 2.56, 2.56], "In": [2.75, 2.75, 2.75]}, "guest_hirshfeld_moment_muB": 0.0, "guest_bader_charge_e": 0.79, "largest_move_of_a_sheet_atom_A": 0.39, "cell_moment_muB": {"r²SCAN+rVV10": 1.0, "HSE06+rVV10": 1.0, "rev-vdW-DF2": 0.96, "RPBE": 0.99}, "about_the_moments": "On the finer k-mesh r²SCAN+rVV10 gives the cell 0.56 μB, so these moments, and the splitting of any levels, come partly from the coarser one.", "highest_filled_and_lowest_empty_level_from_the_upper_vacuum_eV": {"r²SCAN+rVV10": [-4.29, -4.23], "HSE06+rVV10": [-4.31, -4.16]}, "energy_of_bending_the_sheet_alone_eV": 1.15}, "path": {"about": "From above to below, in r²SCAN+rVV10, without the finer mesh. Energies count from the landing from above, and the images' include the smearing's entropy.", "steps": [{"minimum_eV": 0.0, "height_A": 4.45, "nearest_neighbours_A": {"Se": [2.9, 2.9, 2.9]}}, {"hop": "climbed", "top_eV": 2.38, "images_height_A": [4.45, 4.0, 3.3, 2.7, 1.93, 1.15, 0.57, 0.0], "images_eV": [0.0, 0.18, 0.96, 1.85, 2.38, 1.99, 1.65, 1.52], "images_cell_moment_muB": [1.0, 1.0, 1.0, 1.0, 1.0, 1.0, 1.0, 1.0]}, {"minimum_eV": 1.52, "height_A": 0.0, "nearest_neighbours_A": {"In": [2.95, 2.95, 2.95, 2.95, 2.95, 2.95]}}, {"hop": "a copy of another by symmetry", "top_eV": 2.38, "images_height_A": [-0.0, -0.57, -1.15, -1.93, -2.7, -3.3, -4.0, -4.45], "images_eV": [1.52, 1.65, 1.99, 2.38, 1.85, 0.96, 0.18, 0.0], "images_cell_moment_muB": [1.0, 1.0, 1.0, 1.0, 1.0, 1.0, 1.0, 1.0]}, {"minimum_eV": 0.0, "height_A": -4.45, "nearest_neighbours_A": {"Se": [2.9, 2.9, 2.9]}}]}, "structures": {"about": "Cartesian positions in Å, from r²SCAN+rVV10, of the guest and of 24 of the sheet's atoms about its way.", "cell": [[16.03, 0.0, 0.0], [-8.015, 13.882, 0.0], [0.0, 0.0, 19.0]], "empty": ["In 0.00 2.31 1.39", "In 0.00 2.31 -1.39", "Se 2.00 1.16 2.67", "Se 2.00 1.16 -2.67", "Se 0.00 4.63 2.67", "Se 0.00 4.63 -2.67", "In 2.00 -1.16 1.39", "In 2.00 -1.16 -1.39", "Se 4.01 -2.31 2.67", "Se 4.01 -2.31 -2.67", "In 4.01 2.31 1.39", "In 4.01 2.31 -1.39", "Se -4.01 -2.31 2.67", "Se -4.01 -2.31 -2.67", "In -4.01 2.31 1.39", "In -4.01 2.31 -1.39", "Se -2.00 1.16 2.67", "Se -2.00 1.16 -2.67", "In 0.00 -4.63 1.39", "In 0.00 -4.63 -1.39", "In -2.00 -1.16 1.39", "In -2.00 -1.16 -1.39", "Se 0.00 -2.31 2.67", "Se 0.00 -2.31 -2.67"], "landing_from_above": ["Na 0.00 0.00 4.38", "In 0.00 2.36 1.30", "In 0.00 2.32 -1.49", "Se 1.98 1.15 2.60", "Se 2.02 1.16 -2.71", "Se 0.00 4.61 2.67", "Se 0.00 4.66 -2.69", "In 2.05 -1.18 1.30", "In 2.02 -1.16 -1.48", "Se 3.99 -2.30 2.67", "Se 4.04 -2.33 -2.69", "In 4.07 2.35 1.40", "In 4.01 2.32 -1.40", "Se -3.99 -2.30 2.67", "Se -4.03 -2.33 -2.69", "In -4.07 2.35 1.40", "In -4.01 2.31 -1.40", "Se -1.98 1.15 2.60", "Se -2.02 1.16 -2.71", "In 0.00 -4.70 1.40", "In 0.00 -4.63 -1.40", "In -2.04 -1.18 1.30", "In -2.01 -1.17 -1.48", "Se 0.00 -2.29 2.60", "Se 0.00 -2.33 -2.71"], "top_of_the_path": ["Na 0.00 0.00 1.96", "In 0.00 2.70 1.44", "In 0.00 2.39 -1.36", "Se 2.15 1.24 2.60", "Se 2.00 1.15 -2.56", "Se 0.00 4.84 2.83", "Se 0.00 4.65 -2.70", "In 2.33 -1.35 1.44", "In 2.07 -1.19 -1.36", "Se 4.19 -2.42 2.83", "Se 4.03 -2.33 -2.70", "In 4.13 2.39 1.32", "In 4.06 2.35 -1.44", "Se -4.19 -2.42 2.83", "Se -4.03 -2.33 -2.70", "In -4.13 2.39 1.32", "In -4.06 2.35 -1.44", "Se -2.15 1.24 2.60", "Se -2.00 1.15 -2.56", "In 0.00 -4.77 1.32", "In 0.00 -4.69 -1.44", "In -2.33 -1.35 1.44", "In -2.07 -1.19 -1.36", "Se 0.00 -2.48 2.60", "Se 0.00 -2.30 -2.56"]}, "notes_on_the_results": {"doubts": ["The finer k-mesh moved r²SCAN+rVV10's binding energy from 1.56 to 1.28 eV, so it probably depends on the cell's size too. On that mesh the guest leaves a band partly filled, which at this coverage costs an energy that a lone atom wouldn't pay."]}, "run_times": ["relaxation with r²SCAN+rVV10 in our DFT code (4 atoms): 9 s on 8 vCPUs (AMD EPYC).", "starting structures, relaxed by the learned potential PET-MAD-S 1.6 (64 atoms): 29 s on 4 vCPUs (AMD EPYC).", "r²SCAN+rVV10 relaxations in our DFT code, with searches for lower electronic states, 7 runs (64 to 65 atoms): 48 to 178 s each on 16 vCPUs (AMD EPYC).", "a search for resting places and paths, by the learned potential PET-MAD-S 1.6 (65 atoms): 197 s on 8 vCPUs (AMD EPYC).", "r²SCAN+rVV10 climbing elastic band in our DFT code, with a search for lower electronic states at its top (65 atoms): 572 s on 16 vCPUs (AMD EPYC).", "single points in our DFT code, with searches for lower electronic states, by r²SCAN+rVV10, rev-vdW-DF2, RPBE, 5 runs (1 to 65 atoms): 30 to 588 s each on 16 vCPUs (AMD EPYC, AMD EPYC 9755).", "HSE06+rVV10 single point in our DFT code, started from r²SCAN+rVV10's, with searches for lower electronic states, 4 runs (1 to 65 atoms): 17 to 27 s each on one H200.", "single points in our DFT code, with searches for lower electronic states, by r²SCAN+rVV10 (64 atoms): 48 s on 16 vCPUs (AMD EPYC).", "r²SCAN+rVV10 relaxation of the solid metal in our DFT code (1 atoms): 9 s on 8 vCPUs (AMD EPYC)."]}